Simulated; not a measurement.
{"formula": "CdSe", "space_group": "P6_3mc", "property": "point defect", "of": {"defect": "interstitial H"}, "method": {"name": "HSE06 supercell at one k-point, with the atoms relaxed from where r²SCAN+rVV10 left them after a search in PBEsol, and corrected for its size, with r²SCAN+rVV10's changes of energy in a larger supercell of 96 atoms", "program": "VASP 6.6.1, with our DFT code for the band gap and the permittivities, and pydefect 0.10.1 for the correction", "known_error": "Hydrogen's levels were 0.09 eV from measured ones on average in eight semiconductors; those tests had no larger supercell and no relaxation in the hybrid."}, "notes": ["Charges from +1 to −1 were calculated, in a supercell of 48 atoms whose images lie 11.1 Å apart. There, at one mean-value k-point, away from Γ, VASP relaxed eleven defect structures with PBEsol, and then, with r²SCAN+rVV10, the best at each charge that the defect held. A relaxation stops, often at its first step in the second functional, once it is predicted to gain under 4 meV more in the first or 8 meV in the second, and that gain is counted. One that runs out of steps may have up to 50 meV left. The size correction (after Kumagai and Oba) uses a static permittivity of 9.4 to 9.9 by axis.", "Only the nearest neighbours are listed, so longer bonds may be left out.", "A shallow level's depth isn't the hybrid's own, since the model takes its mass and permittivity from the study in r²SCAN."], "caution": "The crystal's structure or ground state is in some doubt; see the notes after the results.", "structure": {"cell": {"a": 4.317, "c": 7.042}, "sites": [["Cd", "2b", "1/3", "2/3", 0], ["Se", "2b", "1/3", "2/3", 0.3757]], "relaxed_in": "r²SCAN+rVV10", "starting_structure": "a measured one from the Crystallography Open Database"}, "values": {"host_band_gap_eV": 1.58, "stable_charges": [1, 0], "transition_levels": [{"charges": "+1/0", "above_valence_band_eV": 1.57, "below_conduction_band_eV": 0.02, "kind": "shallow donor"}]}, "ground_state": {"method": "r²SCAN+rVV10", "program": "our DFT code", "energy_above_hull_meV_per_atom": 0, "magnetic_order": "none"}, "notes_on_the_results": {"notes": ["VASP then relaxed the perfect cell and three of the defect's structures in HSE06, on the same lattice but without dispersion forces. The perfect cell's atoms hardly moved. The valence-band top is the perfect cell's highest level, moved by r²SCAN's step from its k-point to the true top, and the gap of 1.6 eV is HSE06's by our DFT code.", "With r²SCAN+rVV10, VASP also relaxed the states that are stable or nearly so in a larger supercell, of 96 atoms whose images lie 14.1 Å apart, and corrected them likewise. That changed their energies by 0.00 eV at +1, −0.01 eV at 0 and +0.03 eV at −1. HSE06 wasn't run in that cell, and its energies at those charges are given the same changes.", "As the Fermi level rises through the gap, the defect's charge goes from +1 to 0. (+1/0) is shallow: no deeper state of its electron was found, and a hydrogen-like model with a calculated band mass of 0.11 free-electron masses binds it by roughly 0.017 eV. No negative state was found to be stable in the gap (though the crossing (+1/−1) lies only 0.16 eV inside the conduction band).", "Counting from the valence-band top, the study from r²SCAN+rVV10's energies, in the same gap, has (+1/−1) at 1.53 eV.", "At a charge of +1, it has 1 Se at 1.47 Å, and one Cd atom has moved 0.8 Å away from it.", "At a charge of −1 it can rearrange, but the best such structure that was found misses being stable by 0.33 eV where it comes nearest: it has 2 Cd at 1.99 Å.", "The defect's own relaxation in HSE06 gained 0.01 eV at +1, 0.02 eV at 0 and 0.00 eV at −1.", "From H₂ gas at 1000 K and 1 bar, whatever else that would form, H⁺ costs 0.59 eV with the Fermi level at the valence-band top.", "The remaining notes are on the crystal's structure and ground state.", "At its size, the gap in r²SCAN+rVV10 is typically 20 to 40% too narrow, by our tests, and can be under half the real one."]}, "run_times": {"this_property": ["Our DFT code, r²SCAN single point, 2 runs (4 atoms): 6 s (108 k-points) and 7 s (486 k-points) on 4 vCPUs (AMD EPYC).", "Our DFT code, r²SCAN single point with band energies, 3 runs (4 atoms): from 5 s (108 k-points, bands at 3 k-points) to 8 s (108 k-points, bands at 64 k-points) on 4 vCPUs (AMD EPYC), summing to 20 s.", "Our DFT code, HSE06 single point (4 atoms, 196 k-points): 13 s on 16 vCPUs (AMD EPYC).", "Our DFT code, r²SCAN DFPT Γ-point phonons, permittivity and Born charges with their ground state (4 atoms, 245 k-points, 700-point k-mesh for the density and further k-points of its own for the field's response): 83 s on 4 vCPUs (AMD EPYC).", "pydefect, finite-size charge corrections, 18 runs: 2 to 4 s each on 4 vCPUs (AMD EPYC), summing to 52 s.", "Its runs, timed or not, include those on the perfect crystal, and the semilocal search for the defect's structures."]}}